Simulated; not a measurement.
{"formula": "Al4Sb3As", "space_group": "P-43m", "property": "point defect", "of": {"defect": "As vacancy"}, "method": {"name": "HSE06 supercell at one k-point, with the atoms relaxed from where r²SCAN+rVV10 left them after a search in PBEsol, and corrected for its size, with r²SCAN+rVV10's changes of energy in a larger supercell of 96 atoms", "program": "VASP 6.6.1, with our DFT code for the band gap and the permittivities, and pydefect 0.10.1 for the correction", "known_error": "Seven anion vacancies' levels were 0.5 eV from measured ones on average; those tests had no larger supercell and no relaxation in the hybrid."}, "notes": ["Charges from +3 to −3 were calculated, in a supercell of 48 atoms whose images lie 10.5 Å apart. There, at one mean-value k-point, away from Γ, VASP relaxed 19 defect structures with PBEsol, and then, with r²SCAN+rVV10, the best at each charge that the defect held. A relaxation stops, often at its first step in the second functional, once it is predicted to gain under 4 meV more in the first or 8 meV in the second, and that gain is counted. One that runs out of steps may have up to 50 meV left. The size correction (after Kumagai and Oba) uses a static permittivity of 11.3.", "The remaining notes are on the crystal's structure and ground state.", "Without spin–orbit coupling, a narrow gap in r²SCAN+rVV10 of a compound of Sb, Te, Hg or Tl can be too wide as well as too narrow.", "With spin–orbit coupling a gap in r²SCAN+rVV10 is usually too narrow, so it needn't be nearer the real one than the gap without."], "caution": "Some of these results are doubtful; see the notes after them.", "values": {"host_band_gap_eV": 1.44, "stable_charges": [3, 1, -1], "further_charges_may_be_stable": true, "transition_levels": [{"charges": "+3/+1", "above_valence_band_eV": 0.24, "below_conduction_band_eV": 1.2}, {"charges": "+1/-1", "above_valence_band_eV": 0.86, "below_conduction_band_eV": 0.58}]}, "structure": {"cell": {"a": 6.035}, "sites": [["Al", "4e", 0.2402, 0.2402, 0.2402], ["Sb", "3c", 0, 0.5, 0.5], ["As", "1a", 0, 0, 0]], "relaxed_in": "r²SCAN+rVV10", "starting_structure": "an ordered model of a disordered alloy, made by putting other elements into a structure from the Materials Project or the Crystallography Open Database and relaxing it with the learned potential PET-OMat"}, "ground_state": {"method": "r²SCAN+rVV10", "program": "our DFT code", "energy_above_hull_meV_per_atom": 25, "magnetic_order": "none"}, "notes_on_the_results": {"notes": ["VASP then relaxed the perfect cell and seven of the defect's structures in HSE06, on the same lattice but without dispersion forces. The perfect cell's atoms moved by up to 0.01 Å, which gained 0.01 eV, and the defect's structures were given the same moves beforehand. The valence-band top is the perfect cell's highest level, moved by r²SCAN's step from its k-point to the true top. The gap of 1.44 eV is HSE06's by our DFT code on r²SCAN's structure, plus the 0.02 eV by which relaxing widened it at the cell's k-point. These values leave out spin–orbit coupling, which narrows the ground state's gap by 0.18 eV.", "With r²SCAN+rVV10, VASP also relaxed the states that are stable or nearly so in a larger supercell, of 96 atoms whose images lie 14.8 Å apart, and corrected them likewise. That changed their energies by −0.11 eV at +3, −0.09 eV at +2, −0.08 eV at +1, −0.09 eV at 0, −0.01 eV at −1, −0.04 eV at −2 and −0.02 eV at −3. HSE06 wasn't run in that cell, and its energies at those charges are given the same changes.", "As the Fermi level rises through the gap, the defect's charge goes from +3 to +1, then −1. (+3/+1) lies 0.24 eV above the valence-band top and 1.20 eV below the conduction-band bottom. It takes more than one electron at once (negative U), and there the charge +2 lies 0.24 eV higher. (+1/−1) lies 0.86 eV above the valence-band top and 0.58 eV below the conduction-band bottom. It takes more than one electron at once, but there the charge 0 lies 0.09 eV higher, so near that a negative U isn't shown.", "Counting from the valence-band top, the study from r²SCAN+rVV10's energies, in HSE06's gap of 1.42 eV on r²SCAN's structure, has (+3/+1) at 0.01 eV; (+1/−1) at 0.69 eV.", "At a charge of +3, its 4 nearest Al (at first 2.52 Å away) move about 0.8 Å outwards. At a charge of +1, its 4 nearest Al (at first 2.52 Å away) move by up to 0.8 Å outwards and 0.4 Å inwards. At a charge of −1, its 4 nearest Al (at first 2.52 Å away) move about 0.35 Å inwards.", "At a charge of −3 it can rearrange, but the best such structure that was found misses being stable by 0.44 eV where it comes nearest: its 4 nearest Al (at first 2.52 Å away) move about 0.6 Å inwards.", "The defect's own relaxation in HSE06 gained 0.01 eV at +3, 0.01 eV at +2, 0.02 eV at +1, 0.03 eV at 0, 0.00 eV at −1, 0.01 eV at −2 and 0.01 eV at −3.", "The following capture's numbers are only for information, and aren't settled, since one of its two states isn't counted as stable. At a charge of −1 the defect can capture a hole from the valence-band top, which frees 0.76 eV. The atoms then move, by 9.7 amu^½ Å in mass-weighted distance, and give 0.42 eV to phonons, so the emission peaks at 0.34 eV. By the forces that set off that motion, the phonons' mean energy is 16 meV, and so the Huang–Rhys factor is 26. That makes the band 0.19 eV wide at half its height in the cold, and 0.35 eV at 300 K. The two states' parabolas cross 0.07 eV up, which is the classical barrier to capture without light. Any error in HSE06's gap passes into these energies. This capture is at the level (0/−1), 0.76 eV above the valence-band top and 0.67 eV below the conduction-band bottom. That isn't among the levels above, since the state at a charge of 0 misses being stable by 0.09 eV where it comes nearest. In that state, with one unpaired electron and 39% of the atoms' spin on one Al, its 4 nearest Al (at first 2.52 Å away) move by up to 0.6 Å outwards and 0.4 Å inwards.", "That near the valence-band top, and at so high a charge, (+3/+1) may not lie in the gap at all, given the error of the correction for the cell's size."]}, "run_times": {"this_property": ["Our DFT code, r²SCAN single point, 2 runs (8 atoms): 6 s (54 k-points) and 7 s (256 k-points) on 4 vCPUs (AMD EPYC).", "Our DFT code, r²SCAN single point with band energies, 3 runs (8 atoms): from 5 s (54 k-points, bands at 4 k-points) to 6 s (5×5×5 k-mesh, bands at 4 k-points) on 4 vCPUs (AMD EPYC), summing to 17 s.", "Our DFT code, HSE06 single point with band energies (8 atoms, 5×5×5 k-mesh, bands at 1 k-point): 32 s on 16 vCPUs (AMD EPYC).", "Our DFT code, r²SCAN DFPT Γ-point phonons, permittivity and Born charges with their ground state (8 atoms, 5×5×5 k-mesh, 5×5×5 k-mesh for the density and further k-points of its own for the field's response): 25 s on 16 vCPUs (AMD EPYC).", "pydefect, finite-size charge corrections, 35 runs: 2 to 3 s each on 4 vCPUs (Intel Xeon), summing to 71 s.", "Its runs, timed or not, include those on the perfect crystal, and the semilocal search for the defect's structures."]}}